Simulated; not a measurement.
{"formula": "K2Mg(SeO4)2·6H2O", "space_group": "P2_1/c", "property": "electric field gradients and quadrupole couplings", "method": {"name": "r²SCAN", "program": "dft", "known_error": "In our tests on 74 crystals, 83 quadrupole couplings of various elements lay typically 10% from the measured ones, and within 25% four times in five, though small ones can be far off."}, "notes": ["The gradients are for atoms at rest. Vzz is the tensor's principal value of largest size. A coupling is the size of eQVzz/h, for the isotope's tabulated quadrupole moment Q (Stone, IAEA, INDC(NDS)-0833, 2021). A site's number counts its element's sites in the structure's order.", "Our tests had no ²H. Where water or a CH₃, NH₃ or NH₄ group turns, a measured coupling is an average, and can be far smaller.", "The remaining notes are on the crystal's structure and ground state.", "The gap in r²SCAN is typically 20 to 30% too narrow, by our tests."], "caution": "Some of these results are doubtful; see the notes after them.", "values": {"sites": {"K": {"Vzz_1e21_V_per_m2": 0.76, "asymmetry": 0.74, "isotope": "39K", "quadrupole_coupling_size_MHz": 1.11, "highest_NQR_line_MHz": 0.601}, "Mg": {"Vzz_1e21_V_per_m2": -1.17, "asymmetry": 0.19, "Vzz_axis": "towards a neighbouring O", "isotope": "25Mg", "quadrupole_coupling_size_MHz": 5.61, "highest_NQR_line_MHz": 1.67}, "H1": {"Vzz_1e21_V_per_m2": 3.29, "asymmetry": 0.11, "isotope": "2H", "quadrupole_coupling_size_MHz": 0.228, "highest_NQR_line_MHz": 0.177}, "H2": {"Vzz_1e21_V_per_m2": 3.11, "asymmetry": 0.11, "isotope": "2H", "quadrupole_coupling_size_MHz": 0.215, "highest_NQR_line_MHz": 0.167}, "H3": {"Vzz_1e21_V_per_m2": 3.5, "asymmetry": 0.11, "isotope": "2H", "quadrupole_coupling_size_MHz": 0.242, "highest_NQR_line_MHz": 0.188}, "H4": {"Vzz_1e21_V_per_m2": 3.35, "asymmetry": 0.12, "isotope": "2H", "quadrupole_coupling_size_MHz": 0.231, "highest_NQR_line_MHz": 0.18}, "H5": {"Vzz_1e21_V_per_m2": 3.33, "asymmetry": 0.14, "isotope": "2H", "quadrupole_coupling_size_MHz": 0.23, "highest_NQR_line_MHz": 0.181}, "H6": {"Vzz_1e21_V_per_m2": 3.27, "asymmetry": 0.13, "isotope": "2H", "quadrupole_coupling_size_MHz": 0.226, "highest_NQR_line_MHz": 0.177}, "Se": {"Vzz_1e21_V_per_m2": -1.7, "asymmetry": 0.63}, "O1": {"Vzz_1e21_V_per_m2": 17.0, "asymmetry": 0.07, "isotope": "17O", "quadrupole_coupling_size_MHz": 10.5, "highest_NQR_line_MHz": 3.15}, "O2": {"Vzz_1e21_V_per_m2": -12.4, "asymmetry": 0.83, "isotope": "17O", "quadrupole_coupling_size_MHz": 7.64, "highest_NQR_line_MHz": 2.08}, "O3": {"Vzz_1e21_V_per_m2": -13.0, "asymmetry": 0.83, "isotope": "17O", "quadrupole_coupling_size_MHz": 8.06, "highest_NQR_line_MHz": 2.19}, "O4": {"Vzz_1e21_V_per_m2": 17.2, "asymmetry": 0.05, "isotope": "17O", "quadrupole_coupling_size_MHz": 10.7, "highest_NQR_line_MHz": 3.2}, "O5": {"Vzz_1e21_V_per_m2": -13.2, "asymmetry": 0.75, "isotope": "17O", "quadrupole_coupling_size_MHz": 8.2, "highest_NQR_line_MHz": 2.26}, "O6": {"Vzz_1e21_V_per_m2": 17.0, "asymmetry": 0.05, "isotope": "17O", "quadrupole_coupling_size_MHz": 10.5, "highest_NQR_line_MHz": 3.15}, "O7": {"Vzz_1e21_V_per_m2": 16.8, "asymmetry": 0.06, "isotope": "17O", "quadrupole_coupling_size_MHz": 10.4, "highest_NQR_line_MHz": 3.13}}}, "structure": {"cell": {"a": 6.249, "b": 12.328, "c": 9.193, "beta": 103.82}, "sites": [["K", "4e", 0.3368, 0.1624, 0.6365], ["Mg", "2a", 0, 0, 0], ["H", "4e", 0.0028, 0.1883, 0.8597], ["H", "4e", 0.0739, 0.5991, 0.7629], ["H", "4e", 0.097, 0.1225, 0.2488], ["H", "4e", 0.3185, 0.0821, 0.2144], ["H", "4e", 0.3381, 0.5576, 0.3962], ["H", "4e", 0.3399, 0.6401, 0.5269], ["Se", "4e", 0.2788, 0.6339, 0.087], ["O", "4e", 0.035, 0.6747, 0.107], ["O", "4e", 0.0305, 0.1129, 0.8344], ["O", "4e", 0.1683, 0.1065, 0.1673], ["O", "4e", 0.254, 0.5712, 0.9265], ["O", "4e", 0.2899, 0.5675, 0.4894], ["O", "4e", 0.3927, 0.55, 0.2234], ["O", "4e", 0.4457, 0.7387, 0.0951]], "relaxed_in": "r²SCAN", "starting_structure": "a calculated one from the Materials Project"}, "ground_state": {"method": "r²SCAN", "program": "dft", "energy_above_hull_meV_per_atom": 0, "magnetic_order": "none"}, "notes_on_the_results": {"notes": ["Where the asymmetry is near 1, Vzz's sign and axis say little."]}, "run_times": {"this_property": ["r²SCAN single point with electric field gradients (62 atoms, 63 k-points): 18 s on 16 vCPUs (Intel Xeon)."]}}